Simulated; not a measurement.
{"formula": "Bi7Nb3O18", "space_group": "P1", "property": "point defect", "of": {"defect": "interstitial Nb"}, "method": {"name": "HSE06 supercell at one k-point, with the atoms held where r²SCAN left them after a search in PBEsol, and corrected for its size", "program": "VASP 6.6.1, with our DFT code for the band gap and the permittivities, and pydefect 0.10.1 for the correction", "known_error": "This sort of defect wasn't checked systematically, but donors' levels deeper than 0.1 eV were 0.3 eV from measured ones on average, and anion vacancies' 0.5 eV."}, "notes": ["Charges from +5 to +1 were calculated, in a supercell of 112 atoms whose images lie 10.1 Å apart. There, at one mean-value k-point, away from Γ, VASP relaxed 13 defect structures with PBEsol, and then, with r²SCAN, the best at each charge that the defect held. A relaxation stops, often at its first step in the second functional, once it is predicted to gain under 4 meV more in the first or 8 meV in the second, and that gain is counted. One that runs out of steps may have up to 50 meV left. The size correction (after Kumagai and Oba) uses a static permittivity of 44 to 188 by axis.", "VASP then ran HSE06 on six of the defect's structures and on the perfect cell, with the atoms held. Those are the states that were stable in r²SCAN or might become so, and the hybrid hasn't tested any other charge. The valence-band top is the perfect cell's highest level, moved by r²SCAN's step from its k-point to the true top, and the gap of 3.3 eV is HSE06's by our DFT code. These values leave out spin–orbit coupling, which hardly changes the ground state's gap.", "Only its likeliest places were calculated, so a lower one may have been missed. Only the nearest neighbours are listed, so longer bonds may be left out.", "In such a compound of Bi and Nb, HSE06's gap may be too wide as well as too narrow, and the levels' depths err with it."], "caution": "Some of these results are doubtful; see the notes after them.", "values": {"host_band_gap_eV": 3.25, "stable_charges": null, "transition_levels": [{"charges": "+5/+1", "above_valence_band_eV": 2.9, "below_conduction_band_eV": 0.35}, {"charges": "+1/0", "above_valence_band_eV": null, "below_conduction_band_eV": null}]}, "structure": {"cell": {"a": 6.668, "b": 7.623, "c": 16.656, "alpha": 103.24, "beta": 94.14, "gamma": 89.88}, "sites": [["Bi", "1a", 0, 0, 0], ["Bi", "1a", 0.0015, 0.4763, 0.9748], ["Bi", "1a", 0.1232, 0.5371, 0.6171], ["Bi", "1a", 0.1406, 0.034, 0.585], ["Bi", "1a", 0.2925, 0.9032, 0.7952], ["Bi", "1a", 0.3558, 0.3866, 0.7932], ["Bi", "1a", 0.4653, 0.7543, 0.0148], ["Bi", "1a", 0.4717, 0.2506, 0.0156], ["Bi", "1a", 0.6207, 0.8027, 0.6151], ["Bi", "1a", 0.6341, 0.2884, 0.5858], ["Bi", "1a", 0.6558, 0.0942, 0.1995], ["Bi", "1a", 0.7116, 0.5876, 0.1878], ["Bi", "1a", 0.9094, 0.7052, 0.4107], ["Bi", "1a", 0.9807, 0.2176, 0.4032], ["Nb", "1a", 0.1827, 0.8373, 0.1869], ["Nb", "1a", 0.1871, 0.3336, 0.1899], ["Nb", "1a", 0.4289, 0.4612, 0.4153], ["Nb", "1a", 0.4283, 0.9552, 0.409], ["Nb", "1a", 0.828, 0.6408, 0.7931], ["Nb", "1a", 0.832, 0.1337, 0.7889], ["O", "1a", 0.1171, 0.5028, 0.4337], ["O", "1a", 0.1224, 0.9274, 0.4429], ["O", "1a", 0.1278, 0.5774, 0.7581], ["O", "1a", 0.1327, 0.1736, 0.7752], ["O", "1a", 0.1322, 0.5953, 0.1989], ["O", "1a", 0.1592, 0.312, 0.0578], ["O", "1a", 0.1628, 0.7367, 0.0595], ["O", "1a", 0.2405, 0.0745, 0.1568], ["O", "1a", 0.2865, 0.8257, 0.6622], ["O", "1a", 0.3016, 0.9282, 0.2965], ["O", "1a", 0.3054, 0.9779, 0.9635], ["O", "1a", 0.3088, 0.3613, 0.2959], ["O", "1a", 0.3125, 0.4678, 0.9316], ["O", "1a", 0.3326, 0.3179, 0.644], ["O", "1a", 0.3511, 0.217, 0.4355], ["O", "1a", 0.4593, 0.9723, 0.5348], ["O", "1a", 0.4656, 0.6941, 0.39], ["O", "1a", 0.4696, 0.562, 0.5333], ["O", "1a", 0.4891, 0.3628, 0.1545], ["O", "1a", 0.4911, 0.7858, 0.1557], ["O", "1a", 0.5519, 0.0939, 0.8005], ["O", "1a", 0.5569, 0.6995, 0.7945], ["O", "1a", 0.6403, 0.0342, 0.0708], ["O", "1a", 0.6926, 1.0045, 0.3986], ["O", "1a", 0.6964, 0.3936, 0.3994], ["O", "1a", 0.7347, 0.5231, 0.0625], ["O", "1a", 0.7759, 0.1363, 0.6702], ["O", "1a", 0.7879, 0.5348, 0.6638], ["O", "1a", 0.8018, 0.4079, 0.8187], ["O", "1a", 0.8816, 0.7772, 0.5374], ["O", "1a", 0.8963, 0.8797, 0.7609], ["O", "1a", 0.9068, 0.1592, 0.9102], ["O", "1a", 0.9094, 0.8968, 0.1963], ["O", "1a", 0.9101, 0.2941, 0.2004], ["O", "1a", 0.9254, 0.7499, 0.9043], ["O", "1a", 0.9693, 0.2602, 0.5312]], "relaxed_in": "r²SCAN", "starting_structure": "a guess, made by putting other elements into another crystal's structure, and relaxing or resizing it with learned potentials"}, "ground_state": {"method": "r²SCAN", "program": "our DFT code", "energy_above_hull_meV_per_atom": 1, "magnetic_order": "none"}, "notes_on_the_results": {"notes": ["The study in r²SCAN has these doubts. No charge more negative than +1 was calculated. The defect may rearrange again to take more carriers, so which of those are stable isn't known. The hybrid ran only on its structures, so a level beside a charge of 0 isn't settled here either.", "As the Fermi level rises through the gap, the defect's charge seems to go from +5 to +1, then 0. (+5/+1) lies 2.90 eV above the valence-band top and 0.35 eV below the conduction-band bottom. It takes more than one electron at once (negative U), and there the charge +4 lies 0.10 eV higher, +3 lies 0.29 eV higher and +2 lies 0.36 eV higher. (+1/0) isn't settled: at a charge of 0, its electron might trap itself in so polar a crystal, and no distortion that would trap it was calculated. It isn't known whether the defect can turn negative.", "Counting from the valence-band top, the study from r²SCAN's energies, in the same gap, has (+5/+1) at 2.88 eV; (+1/0) not settled. Not all of that study's levels are settled.", "At a charge of +1, it has 6 O at 2.06 to 2.29 Å, and one O atom has moved 0.9 Å towards it. At a charge of +5, it has 5 O at 1.89 to 2.05 Å, and 4 O atoms have moved 0.6 to 0.8 Å off their sites.", "Where Nb has a partly filled d or f shell, its levels are less sure, since its structures and spins are r²SCAN's, and a hybrid too can misplace such a shell. At a charge of +5 the correction for the cell's size is 0.6 eV. It takes the charge as a point, and hasn't been tested here at so high a charge, so what rests on that state is less sure than usual.", "The remaining notes are on the crystal's structure and ground state.", "Without spin–orbit coupling, a wide gap in r²SCAN of an oxide of Bi is typically within about 10% of the measured edge of absorption."]}, "run_times": {"this_property": ["Our DFT code, r²SCAN single point (56 atoms, 12 k-points): 19 s on 16 vCPUs (AMD EPYC).", "Our DFT code, HSE06 single point with band energies (56 atoms, 12 k-points, bands at 2 k-points): 11 min on 32 vCPUs (AMD EPYC).", "Our DFT code, r²SCAN single point with band energies (56 atoms, 32 k-points, bands at 4 k-points): 67 s on 16 vCPUs (Intel Xeon).", "Our DFT code, r²SCAN DFPT Γ-point phonons, permittivity and Born charges with their ground state (56 atoms, 24 k-points, further k-points of its own for the field's response): 92 min on 16 vCPUs (AMD EPYC).", "pydefect, finite-size charge corrections, 30 runs: 2 to 7 s each on 4 vCPUs, summing to 86 s.", "Its runs, timed or not, include those on the perfect crystal, and the semilocal search for the defect's structures."]}}